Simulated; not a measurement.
{"formula": "Pb3O2Br2", "space_group": "Pnma", "property": "band gap", "method": {"name": "HSE06, without phonons or spin–orbit coupling, but for the values that name the coupling", "program": "dft", "known_error": "In our tests on ten halides of Tl or Pb, HSE06 without spin–orbit coupling missed the measured gap by 0.3 eV on average, either way."}, "notes": ["HSE06's band edges were sought on its k-mesh, at points where the ground state's bands lie at or near their edges, and where its own levels pointed to a narrower gap. So a place that symmetry doesn't fix is usually taken from those bands, and is only rough.", "The change that spin–orbit coupling makes to the gap is from HSE06 made self-consistent with it.", "HSE06's band edges weren't searched for again with the coupling, so its gap with that may really be narrower.", "In our tests on five halides of Tl or Pb, HSE06's gap with the coupling was 0.4 to 1.0 eV narrower than the measured one.", "Coordinates of k are in the reciprocal axes of the conventional cell."], "caution": "The crystal's structure or ground state is in some doubt; see the notes after the results.", "values": {"band_gap_eV": 3.17, "gap_type": "indirect", "valence_top_at": "near k = (0.02, 0.34, 0.3)", "conduction_bottom_at": "Γ", "least_direct_gap_eV": 3.24, "least_direct_gap_at": "near k = (0, 0, 0.33)", "band_gap_with_spin_orbit_eV": 2.96, "least_direct_gap_with_spin_orbit_eV": 3.03}, "structure": {"cell": {"a": 12.229, "b": 5.876, "c": 9.787}, "sites": [["Pb", "4c", 0.0583, 0.25, 0.2118], ["Pb", "4c", 0.0776, 0.25, 0.5802], ["Pb", "4c", 0.286, 0.25, 0.8698], ["O", "8d", 0.079, 0.0042, 0.3905], ["Br", "4c", 0.3113, 0.25, 0.1966], ["Br", "4c", 0.369, 0.25, 0.5758]], "relaxed_in": "r²SCAN+rVV10", "starting_structure": "a measured one from the Crystallography Open Database"}, "ground_state": {"method": "r²SCAN+rVV10", "program": "dft", "energy_above_hull_meV_per_atom": 0, "band_gap_eV": 2.61, "band_gap_with_spin_orbit_eV": 2.42, "magnetic_order": "none"}, "notes_on_the_results": {"notes": ["The remaining notes are on the crystal's structure and ground state.", "The ground state's band edges weren't searched for again with spin–orbit coupling, so its gap with that may be too wide."]}, "run_times": {"this_property": ["HSE06 single point with band energies (28 atoms, 16 k-points, bands at 6 k-points): 50 s on 32 vCPUs (AMD EPYC).", "HSE06 single point with band energies (28 atoms, 8 k-points, bands at 2 k-points): 34 s on 16 vCPUs (AMD EPYC).", "HSE06+SOC single point with band energies (28 atoms, 8 k-points, bands at 2 k-points): 2.9 min on 32 vCPUs (AMD EPYC).", "Together these used 2.1 vCPU-hours."]}}